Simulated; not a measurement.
{"formula": "La2Sb", "space_group": "I4/mmm", "property": "surface energy and work function", "of": {"face": "(1 1 0)", "terminations": ["LaSb, with La at 1.63 Å beneath it as cut", "La, with LaSb at 1.63 Å beneath it as cut"]}, "method": {"name": "r²SCAN+rVV10 on a slab", "program": "dft", "known_error": "In our r²SCAN tests on four faces of Fe and Ni, work functions were 0.25 to 1.0 eV too low, and Fe's mean surface energy matched measurement; other magnets' are untested."}, "notes": ["The slab was started in the crystal's magnetic order, and no other was tried at the face.", "The surface stress is rough: in our test on one face of a metal, it went from 0.8 to 1.9 N/m with the mesh and the thickness.", "The cut breaks 13.4 La–La (3.25 to 4.12 Å) and 13.4 La–Sb (3.36 to 3.40 Å) bonds per nm², for the two new faces together.", "The slab's two sides differ, so its energy and stress are their means, and any pair of numbers is in the order of the terminations.", "The slab is bare and stoichiometric. A learned potential (PET-OMat) chose its cut and starting positions, from which r²SCAN+rVV10 relaxed it, with its middle held. A reconstruction may have been missed, and no other thickness was tried.", "The values leave out spin–orbit coupling."], "caution": "The crystal's structure or ground state is in some doubt; see the notes after the results.", "values": {"mean_surface_energy_J_per_m2": 0.98, "work_function_eV": [3.35, 2.96], "mean_tensile_surface_stress_averaged_over_directions_N_per_m": 0.7, "outer_atoms_move_out_from_slab_middle_A": [{"La": -0.15, "Sb": -0.01}, {"La": -0.03}]}, "structure": {"cell": {"a": 4.602, "c": 18.406}, "sites": [["La", "4c", 0, 0.5, 0], ["La", "4e", 0, 0, 0.1813], ["Sb", "4e", 0, 0, 0.3637]], "relaxed_in": "r²SCAN+rVV10", "starting_structure": "a measured one from the Crystallography Open Database", "slab": {"atoms": 24, "thickness_A": 13.0, "surface_cell": {"a": 6.51, "b": 9.76, "gamma": 109.5}}}, "ground_state": {"method": "r²SCAN+rVV10", "program": "dft", "energy_above_hull_meV_per_atom": 0, "magnetic_order": "ferromagnetic", "kind_of_order_is_decided_in_this_method": false}, "notes_on_the_results": {"notes": ["Another cut of this face gives 0.97 J/m².", "The remaining notes are on the crystal's structure and ground state.", "The magnetic order is undecided, since the lowest states are too close to rank with confidence. DFT often gives a metal weak moments that the real one lacks, so this one's may not be real."]}, "run_times": {"this_property": ["The learned potential PET-OMat, first guess at the structure, which DFT may not use (6 atoms): 7 s on 4 vCPUs (Intel Xeon).", "The learned potential PET-OMat, screening and relaxations of candidate slabs, 3 runs (at most 96 atoms): from 23 s (1 face) to 2.0 min (12 faces) on 16 vCPUs, summing to 3.0 min.", "r²SCAN+rVV10 relaxation in a fixed cell, 5 runs (spin-polarised, cell with vacuum): from 74 s (12 atoms, 64 k-points, 4 steps) to 19 min (48 atoms, 12 k-points, 12 steps) on 16 vCPUs (Intel Xeon), summing to 45 min.", "r²SCAN+rVV10 single point, 10 runs (spin-polarised): from 35 s (12 atoms, 144 k-points, cell with vacuum) to 13 min (36 atoms, 36 k-points, cell with vacuum) on 16 vCPUs, summing to 55 min.", "Together these used 27 vCPU-hours.", "These runs were for 5 cuts of its faces together."]}}